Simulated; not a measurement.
{"formula": "Ca2Mg", "space_group": "Cmcm", "property": "Bader charges", "method": {"name": "r²SCAN, with Bader's analysis of the density", "program": "our DFT code", "known_error": "In our tests on over 100 crystals, our DFT code's and VASP's mean charges of an element differed by 0.01 e in the median, and by about 0.3 e at most, in perchlorates, where our DFT code's match a calculation with all the electrons."}, "notes": ["A Bader charge is not an oxidation state: in a salt it's usually smaller, and in an alloy it also counts how the atoms share the space.", "Our own script averages the atoms' charges, and gives any maximum of the density on a bond between two like atoms of a non-metal or metalloid to those atoms.", "Electrons between the atoms, as in an electride, count as an atom's unless the density has a maximum there."], "caution": "Some of these results are doubtful; see the notes after them.", "values": {"mean_charges_e": {"Ca": null, "Mg": -1.59}, "mean_basin_volumes_Å3": {"Ca": 22.9, "Mg": 53.1}, "electrons_outside_the_atoms_per_formula_unit": null}, "structure": {"cell": {"a": 3.984, "b": 18.115, "c": 5.871}, "sites": [["Ca", "4c", 0, 0.083, 0.25], ["Ca", "4c", 0, 0.7763, 0.25], ["Mg", "4c", 0, 0.4303, 0.25]], "relaxed_in": "r²SCAN", "starting_structure": "a calculated one from the Materials Project"}, "ground_state": {"method": "r²SCAN", "program": "our DFT code", "energy_above_hull_meV_per_atom": 43, "magnetic_order": "ferromagnetic", "kind_of_order_is_decided_in_this_method": false}, "notes_on_the_results": {"notes": ["The density has maxima away from the nuclei, whose 0.40 electrons per formula unit belong to no atom.", "Some are so faint that a small change of the density could remove them. Ca has +0.99 e with them and about +0.79 without, so its charge is not settled.", "The basins leave out 7% of the cell, where the density is under 0.001 electrons per bohr³ or belongs to no atom.", "The remaining notes are on the crystal's structure and ground state.", "Another structure of this formula, one from the Materials Project in space group I4/mmm, lies 25 meV per atom below the crystal.", "The magnetic order is undecided, since a rougher run with opposed spins, which are slight within the atomic spheres, ended near or below parallel spins and wasn't followed up. DFT often gives a metal weak moments that the real one lacks, so this one's may not be real."]}, "run_times": {"this_property": ["Our DFT code, r²SCAN single point with Bader charges, 2 runs (6 atoms, 450 k-points, spin-polarised): 18 to 45 s each on 16 vCPUs."]}}